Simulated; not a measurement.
{"formula": "LuCu5", "space_group": "F-43m", "property": "surface energy and work function", "of": {"face": "(1 1 0)", "termination": "half a plane of Cu, with LuCu3 at 1.23 Å beneath it as cut"}, "method": {"name": "r²SCAN on a slab", "program": "our DFT code", "known_error": "In our r²SCAN tests, work functions were 0.2 eV too low on average and up to 0.7 (37 faces of 16 crystals), and five elements' mean surface energies within 21% of measurement; compounds' are untested."}, "notes": ["The surface stress is rough: in our test on one face of a metal, it went from 0.8 to 1.9 N/m with the mesh and the thickness.", "The cut leaves half of one plane on each side, and a face that ends in a whole plane can have very different values.", "The cut breaks 41.5 Cu–Cu (2.42 to 2.86 Å) and 23.7 Lu–Cu (2.86 to 2.99 Å) bonds per nm², for the two new faces together.", "The slab is bare and stoichiometric. A learned potential (PET-OMat) chose its cut and starting positions, from which r²SCAN relaxed it. A reconstruction may have been missed, and no other thickness was tried."], "values": {"surface_energy_J_per_m2": 1.73, "work_function_eV": 4.17, "tensile_surface_stress_averaged_over_directions_N_per_m": 1.2, "outer_atoms_move_out_from_slab_middle_A": {"Cu": -0.1}}, "structure": {"cell": {"a": 6.906}, "sites": [["Lu", "4a", 0, 0, 0], ["Cu", "4c", 0.25, 0.25, 0.25], ["Cu", "16e", 0.624, 0.624, 0.624]], "relaxed_in": "r²SCAN", "starting_structure": "a calculated one from the Materials Project", "slab": {"atoms": 30, "thickness_A": 12.2, "surface_cell": {"a": 4.88, "b": 6.91, "gamma": 90.0}}}, "ground_state": {"method": "r²SCAN", "program": "our DFT code", "energy_above_hull_meV_per_atom": 0, "magnetic_order": "none"}, "notes_on_the_results": {"notes": ["Another cut of this face gives 1.71 J/m², as the mean of its two sides.", "The remaining notes are on the crystal's structure and ground state.", "An estimate puts this formula's other structure higher. It rests on a stored DFT result in VASP's r²SCAN, shifted by a fit to the scale of our DFT code's r²SCAN. Only the shift depends on a structure that a learned potential relaxed."]}, "run_times": {"this_property": ["The learned potential PET-OMat, first guess at the structure, which DFT may not use (6 atoms): 11 s on 4 vCPUs (AMD EPYC).", "The learned potential PET-OMat, screening and relaxations of candidate slabs, 3 runs (at most 112 atoms): from 43 s (1 face) to 2.8 min (7 faces) on 16 vCPUs (AMD EPYC), summing to 4.3 min.", "Our DFT code, r²SCAN relaxation in a fixed cell, 7 runs (cell with vacuum): from 15 s (24 atoms, 64 k-points, 4 steps) to 5.2 min (60 atoms, 32 k-points, 4 steps) on 16 vCPUs, summing to 13 min.", "Our DFT code, r²SCAN single point, 9 runs: from 16 s (24 atoms, 144 k-points, cell with vacuum) to 5.1 min (60 atoms, 72 k-points, cell with vacuum) on 16 vCPUs, summing to 13 min.", "Our DFT code, r²SCAN single point, 3 runs (6 atoms): from 2.4 min (2,448 k-points) to 4.5 min (2,592 k-points) on 4 vCPUs (Intel Xeon), summing to 9.6 min.", "Together these used 8.6 vCPU-hours.", "These runs were for 7 cuts of its faces together."]}}